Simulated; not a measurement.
{"formula": "Tl2HgZn2I6", "space_group": "P-1", "property": "electric field gradients and quadrupole couplings", "method": {"name": "r²SCAN+rVV10", "program": "dft", "known_error": "These runs use's own PAW data, which differ from the ground state's."}, "notes": ["The gradients are for atoms at rest. Vzz is the tensor's principal value of largest size. A coupling is the size of eQVzz/h, for the isotope's tabulated quadrupole moment Q (Stone, IAEA, INDC(NDS)-0833, 2021). A site's number counts its element's sites in the structure's order.", "Spin–orbit coupling is left out, which can move the gradients at and beside Tl, Hg and I. In our tests it moved some heavy elements' by next to nothing, and Bi's in Bi₂Se₃ by over half.", "We haven't compared a gradient at Tl and Hg with measurement, so the known error doesn't cover it.", "The remaining notes are on the crystal's structure and ground state.", "Without spin–orbit coupling, the gap in r²SCAN+rVV10 of a halide of Tl or Pb is typically about 10% too narrow.", "With spin–orbit coupling a gap in r²SCAN+rVV10 is usually too narrow, so it needn't be nearer the real one than the gap without."], "caution": "Some of these results are doubtful; see the notes after them.", "values": {"sites": {"Tl": {"Vzz_1e21_V_per_m2": -7.84, "asymmetry": 0.98}, "Hg": {"Vzz_1e21_V_per_m2": 3.21, "asymmetry": 0.83, "Vzz_axis": "at 90° to its shortest bond (to Tl)", "isotope": "201Hg", "quadrupole_coupling_size_MHz": 30.0, "highest_NQR_line_MHz": 16.6}, "Zn": {"Vzz_1e21_V_per_m2": -4.06, "asymmetry": 0.77, "isotope": "67Zn", "quadrupole_coupling_size_MHz": 12.0, "highest_NQR_line_MHz": 3.29}, "I1": {"Vzz_1e21_V_per_m2": -24.9, "asymmetry": 0.17, "isotope": "127I", "quadrupole_coupling_size_MHz": 414, "highest_NQR_line_MHz": 124}, "I2": {"Vzz_1e21_V_per_m2": 36.6, "asymmetry": 0.12, "isotope": "127I", "quadrupole_coupling_size_MHz": 609, "highest_NQR_line_MHz": 182}, "I3": {"Vzz_1e21_V_per_m2": 31.0, "asymmetry": 0.24, "isotope": "127I", "quadrupole_coupling_size_MHz": 515, "highest_NQR_line_MHz": 153}}}, "structure": {"cell": {"a": 6.991, "b": 7.354, "c": 9.02, "alpha": 106.84, "beta": 92.32, "gamma": 110.18}, "sites": [["Tl", "2i", 0.1512, 0.8308, 0.2519], ["Hg", "1a", 0, 0, 0], ["Zn", "2i", 0.1816, 0.6893, 0.661], ["I", "2i", 0.231, 0.4472, 0.3876], ["I", "2i", 0.3128, 0.6219, 0.9001], ["I", "2i", 0.3069, 0.0599, 0.6603]], "relaxed_in": "r²SCAN+rVV10", "starting_structure": "a calculated one from the Alexandria database"}, "ground_state": {"method": "r²SCAN+rVV10", "program": "dft", "energy_above_hull_meV_per_atom": 39, "magnetic_order": "none"}, "notes_on_the_results": {"notes": ["Where the asymmetry is near 1, Vzz's sign and axis say little."]}, "run_times": {"this_property": ["r²SCAN+rVV10 single point with electric field gradients (11 atoms, 100 k-points): 56 s on 4 vCPUs (Intel Xeon)."]}}